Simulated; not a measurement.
{"formula": "Fe2GeS4", "space_group": "Pnma", "property": "electronic permittivity and Born charges", "method": {"name": "HSE06 perturbation theory, with the ions held, on the structure from r²SCAN, in its magnetic order", "program": "dft", "known_error": "In our tests of HSE06 on 15 magnetic insulators, beside four in which it gave no value or didn't finish, the electronic permittivity was typically 6% from the measured one, and no crystal's mean error was much over 10%, except in two compounds of Eu, whose values were 20 and 51% too high."}, "notes": ["The indices and the reflectance, at normal incidence, hold well below the gap and above the vibrations, and the polarisability is by Clausius and Mossotti's relation. A single permittivity is a mean over directions, and the single index and the reflectance follow from the mean electronic permittivity. The principal indices are listed lowest first, and the birefringence is their spread.", "Tensors have x along a and y in the plane of a and b, and a Born tensor is that of the atom at its site's listed position, with a row for each direction of the field. An element's sites are numbered in the structure's order.", "The structure's stability wasn't tested in HSE06.", "The remaining notes are on the crystal's structure and ground state.", "A real form can lie above another if it is made at high pressure or temperature. DFT can also misrank two forms, as r²SCAN puts rutile above anatase, and hcp Co above bcc.", "r²SCAN's large moments can open a gap in a chalcogenide or pnictide of Fe, Co or Ni that is really a metal, as FeSe is, though a real gap may also be over twice as wide.", "r²SCAN can choose the wrong magnetic order, or give one to a crystal that really has none."], "caution": "Some of these results are doubtful; see the notes after them.", "structure": {"cell": {"a": 12.36, "b": 7.164, "c": 5.915}, "sites": [["Fe", "4a", 0, 0, 0], ["Fe", "4c", 0.2274, 0.25, 0.4912], ["Ge", "4c", 0.4119, 0.25, 0.9199], ["S", "4c", 0.0756, 0.25, 0.7444], ["S", "4c", 0.4072, 0.25, 0.2948], ["S", "8d", 0.1664, 0.5061, 0.2498]], "relaxed_in": "r²SCAN", "starting_structure": "a measured one from the Crystallography Open Database"}, "values": {"electronic_permittivity": 6.91, "refractive_index": 2.63, "principal_refractive_indices": [2.541, 2.613, 2.728], "birefringence": 0.187, "reflectance_below_the_gap": 0.201, "electronic_polarisability_Å3_per_formula_unit": 20.7, "electronic_permittivity_tensor": [[6.46, 0, 0], [0, 6.83, 0], [0, 0, 7.44]], "born_charges_e": [{"site": "Fe1", "mean": 2.06, "tensor": [[1.76, -0.5, 0.11], [-0.41, 2.3, -0.12], [-0.05, 0.01, 2.12]]}, {"site": "Fe2", "mean": 2.34, "tensor": [[2.51, 0, 0.24], [0, 2.28, 0], [0.07, 0, 2.21]]}, {"site": "Ge", "mean": 2.82, "tensor": [[2.26, 0, -0.05], [0, 2.72, 0], [-0.07, 0, 3.47]]}, {"site": "S1", "mean": -1.7, "tensor": [[-1.86, 0, 0.12], [0, -1.46, 0], [0.27, 0, -1.78]]}, {"site": "S2", "mean": -1.74, "tensor": [[-1.39, 0, 0.05], [0, -1.46, 0], [-0.03, 0, -2.37]]}, {"site": "S3", "mean": -1.89, "tensor": [[-1.64, 0.24, 0.01], [0.34, -2.19, 0.13], [-0.09, 0.28, -1.83]]}]}, "ground_state": {"method": "r²SCAN", "program": "dft", "energy_above_hull_meV_per_atom": 42, "magnetic_order": "antiferromagnetic"}, "notes_on_the_results": {"notes": ["Where the gap without exact exchange is narrow or closed, as it is here, HSE06's electronic permittivity can be far off.", "The remaining notes are on the crystal's structure and ground state.", "The crystal lies 42 meV per atom above another structure of this formula, one from our own calculations in space group P-42m."]}, "run_times": {"this_property": ["HSE06 single point (28 atoms, 18 k-points, spin-polarised): 2.3 min on 16 vCPUs (AMD EPYC).", "HSE06 DFPT permittivity and Born charges with their ground state (28 atoms, 18 k-points, further k-points of its own for the field's response, spin-polarised): 51 min on 32 vCPUs (AMD EPYC).", "Together these used 28 vCPU-hours."]}}